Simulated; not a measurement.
{"reaction": "SnMe3(OiPr) → SnMe3(OH) + propene", "what": "Loss of an alkene from OiPr in isopropoxotrimethyltin, in the gas", "ligands": {"Me": "methyl", "OiPr": "isopropoxo", "OH": "hydroxo"}, "about": "Each species is calculated as one uncharged molecule in vacuum, in its lowest form found, whatever its form in a real solid, liquid or vapour. Molecules are chosen to fill series, and some have never been made.", "series": ["Loss of an alkene from OiPr in MMe3(OiPr), in the gas", "Loss of an alkene from X in SnMe3X, in the gas", "Loss of an alkene from OiPr in Sn(OiPr)Z3, in the gas"], "method": {"program": "The DFT code, in Gaussian basis sets, with all electrons and scalar relativity (X2C).", "structures": "Shapes, conformers and spins were searched with the learned potential OrbMol-v2. The lowest few of each spin were then relaxed in PBE0-D3(BJ), which also gave the harmonic vibrations. That used x2c-TZVPPall on C and H, and the energies' basis on other atoms.", "energies": "Single points on those structures, each with a search for lower electronic states, in x2c-TZVPPall (quadruple zeta from K on) with added diffuse functions, and with no counterpoise correction. Open shells are unrestricted, and so is a singlet where that lowers it. Each species has the spin that is lowest in ωB97M-V, which is the main method. ωB97M(2) is a double hybrid.", "CCSD(T)": "On restricted Hartree–Fock orbitals, in x2c-TZVPPall, plus MP2's change on going to x2c-QZVPPall with added diffuse functions. Hf to Hg instead have cc-pwCVTZ-PP and cc-pwCVQZ-PP, with core potentials. The valence is correlated, with any shells just under it, and the rest is frozen. It isn't extrapolated to a complete basis.", "thermal_terms": "An ideal gas at 1 bar, of rigid rotors with PBE0-D3(BJ)'s unscaled harmonic vibrations. The entropy of modes under about 100 cm⁻¹ is damped by Grimme's formula. Only one conformer counts, so entropies and free energies of floppy molecules are rough. All the methods share these terms, and the spin–orbit shift.", "charges_and_bond_orders": "Intrinsic charges and spin populations come from the DFT code's own form of intrinsic atomic orbitals, and bond orders are Wiberg–Mayer indices in similar orbitals.", "spin_orbit_coupling": "Its shift is that of self-consistent two-component PBE0, in a triple-zeta basis with spin–orbit core potentials on heavy atoms. A light degenerate radical has its first-order lowering instead, and a free F, Cl or Br atom has its hydride's shift plus that lowering (an atom's from the DFT code's built-in PBE atom)."}, "check_against_measurements": "This kind of step is unchecked, as the check had no such case. On 16 measured enthalpies of reductive elimination (of H2, CH4, SiH4 or a halogen, mostly from groups 13 and 14), ωB97M-V is off by a mean of 11 kJ/mol (3.7%), and passes the marks that were set beforehand.", "check_of_the_search": "Of 139 random reactions that were searched again, with 2.5 times the effort and other random starts, 0 of 263 species and 2 of 32 saddles came out over 4 kJ/mol lower. The largest fall in a barrier was 41 kJ/mol (13%). The reaction enthalpies moved by a mean of 0.1 kJ/mol (0.04%). That leaves out 1 whose repeat hadn't ended.", "products_less_reactants": {"enthalpy_at_298_K_kJ_per_mol": {"ωB97M-V": 60.6, "PBE0-D3(BJ)": 68.3, "r²SCAN-D4": 63.8, "ωB97M(2)": 62.3, "CCSD(T)": 58.6}, "agreement": "The 5 values agree on its sign. They span 10 kJ/mol, or 16% of ωB97M-V's.", "its_parts_kJ_per_mol": {"ωB97M-V electronic energy": 71.0, "spin–orbit shift": 0.0, "PBE0-D3(BJ) zero-point energy": -13.4, "heating to 298 K": 3.0}, "PBE0-D3(BJ)_entropy_at_298_K_J_per_mol_K": 184, "ωB97M-V_Gibbs_energy_at_1_bar_kJ_per_mol": {"298 K": 6, "500 K": -34, "700 K": -73}, "D3(BJ)_dispersion's_part_of_PBE0's_value_kJ_per_mol": 13.8}, "barrier": {"path": "One step, in the reactant's spin, in which a hydrogen moves from the alkyl group's second carbon to the ligand's donor atom, whose bond to that group breaks. No other mechanism was searched, and one may be faster.", "search": "It's the lowest found in 24 tries with the learned potential OrbMol-v2, refined in PBE0-D3(BJ). Only the potential's own saddle, which lies close by, was followed downhill to both sides.", "check_against_measurements": "This kind of step is unchecked, as the check had no such case. A check on 9 measured activation energies (of β-hydride elimination from alkyls of B, Al and Ga, and of the decay of SiH4, Si2H6 and GeH4) missed its marks, as only 5 gave a saddle in PBE0. With ωB97M-V added for such saddles, 9 of the same cases give one, and ωB97M-V is off by a mean of 10 kJ/mol (6.3%), and most on Si2H6, whose saddle lies under its products. Its changes between like molecules are 83% off, and too few are clear for a verdict.", "from_the_separate_reactants_to_the_saddle_without_tunnelling": {"enthalpy_at_298_K_kJ_per_mol": {"ωB97M-V": 255.0, "PBE0-D3(BJ)": 247.8, "r²SCAN-D4": 238.1, "ωB97M(2)": 255.9, "CCSD(T)": 257.4}, "agreement": "The 5 values agree on its sign. They span 19 kJ/mol, or 8% of ωB97M-V's.", "its_parts_kJ_per_mol": {"ωB97M-V electronic energy": 274.8, "spin–orbit shift": 0.0, "PBE0-D3(BJ) zero-point energy": -20.6, "heating to 298 K": 0.8}, "PBE0-D3(BJ)_entropy_at_298_K_J_per_mol_K": 9, "ωB97M-V_Gibbs_energy_at_1_bar_kJ_per_mol": {"298 K": 252, "500 K": 251, "700 K": 249}, "D3(BJ)_dispersion's_part_of_PBE0's_value_kJ_per_mol": 1.0}, "saddle_in_PBE0-D3(BJ)": {"imaginary_wavenumber_cm⁻¹": 1600, "breaking": [{"bond": "C–H", "length_Å": 1.527, "order": 0.34}, {"bond": "O–C", "length_Å": 1.728, "order": 0.58}], "forming": [{"bond": "O–H", "length_Å": 1.149, "order": 0.47}], "moving_hydrogen's_intrinsic_charge_e": 0.34, "centre's_intrinsic_charge_e": 1.33, "atoms_Å": "Sn 0.000 0.000 0.000; C 1.141 -1.784 -0.274; H 0.482 -2.637 -0.436; H 1.748 -1.969 0.612; H 1.797 -1.671 -1.136; C -1.211 -0.034 1.765; H -0.580 -0.196 2.638; H -1.948 -0.835 1.707; H -1.733 0.915 1.879; C -1.090 0.616 -1.734; H -1.843 -0.127 -1.998; H -0.406 0.740 -2.573; H -1.588 1.566 -1.540; C 1.349 3.880 -0.496; C 1.092 3.102 0.756; C 2.053 3.092 1.817; O 1.361 1.461 0.288; H 1.135 4.935 -0.307; H 0.728 3.547 -1.329; H 2.397 3.792 -0.785; H 0.040 3.054 1.037; H 1.680 3.066 2.835; H 2.044 1.706 1.178; H 2.961 3.666 1.669"}}, "rates": {"method": "Transition-state theory for this one path, with no tunnelling or recrossing. It's capped where the step or its reverse would outrun the collisions of hard spheres 5 Å across. It's the forward rate alone, in the high-pressure limit, so a small molecule at a reactor's pressure can be far slower, and a surface far faster. The rates aren't checked against measurements, and an error of 10 kJ/mol changes one 8-fold at 300 °C. The methods share their entropies, whose error can be tenfold too, and isn't in the spread.", "200 °C": {"log10_of_the_rate_per_s": {"ωB97M-V": -14.7, "PBE0-D3(BJ)": -13.9, "r²SCAN-D4": -12.8, "ωB97M(2)": -14.8, "CCSD(T)": -15.0}, "spread_across_methods_in_powers_of_ten": 2.1, "in_ωB97M-V": {"set_by": "the saddle", "ΔH_kJ_per_mol": 256, "log10_of_the_prefactor_of_exp(−ΔH/RT)_per_s": 13.5}}, "300 °C": {"log10_of_the_rate_per_s": {"ωB97M-V": -9.7, "PBE0-D3(BJ)": -9.1, "r²SCAN-D4": -8.2, "ωB97M(2)": -9.8, "CCSD(T)": -9.9}, "spread_across_methods_in_powers_of_ten": 1.8, "in_ωB97M-V": {"set_by": "the saddle", "ΔH_kJ_per_mol": 256, "log10_of_the_prefactor_of_exp(−ΔH/RT)_per_s": 13.6}}, "400 °C": {"log10_of_the_rate_per_s": {"ωB97M-V": -6.2, "PBE0-D3(BJ)": -5.6, "r²SCAN-D4": -4.9, "ωB97M(2)": -6.3, "CCSD(T)": -6.4}, "spread_across_methods_in_powers_of_ten": 1.5, "in_ωB97M-V": {"set_by": "the saddle", "ΔH_kJ_per_mol": 256, "log10_of_the_prefactor_of_exp(−ΔH/RT)_per_s": 13.7}}}, "species": [{"species": "SnMe3(OiPr)", "name": "isopropoxotrimethyltin", "formula": "C6H16OSn", "spin": "singlet", "starts_relaxed": {"by the learned potential": 32, "by DFT, until clearly higher": 3}, "in_PBE0-D3(BJ)": {"bonds_to_the_centre": [{"ligand": "Me", "count": 3, "distances_Å": {"Sn–C": 2.141}, "bond_order": 0.86, "relaxed_force_constant_N_per_m": 214, "ligand's_intrinsic_charge_e": -0.29}, {"ligand": "OiPr", "count": 1, "distances_Å": {"Sn–O": 1.986}, "bond_order": 0.69, "relaxed_force_constant_N_per_m": 290, "ligand's_intrinsic_charge_e": -0.51}], "angles_degrees": {"C–Sn–C": [112, 113, 114], "C–Sn–O": [102, 107]}, "centre's_charge_e": {"intrinsic": 1.37, "Bader": 1.81}, "dipole_moment_D": 1.85, "highest_filled_level_eV": -6.96, "orbital_gap_eV": 6.53, "zero_point_energy_kJ_per_mol": 539.4, "entropy_at_298_K_J_per_mol_K": 499, "strongest_harmonic_infrared_bands_[cm⁻¹,km/mol]": [[541, 60], [778, 139], [1009, 85], [1169, 102], [1191, 52]], "atoms_Å": "Sn 0.000 0.000 0.000; C 1.563 -1.454 0.170; H 1.161 -2.461 0.063; H 2.058 -1.370 1.136; H 2.295 -1.280 -0.618; C -1.211 0.140 1.763; H -0.588 0.327 2.637; H -1.760 -0.789 1.918; H -1.925 0.956 1.657; C -1.115 -0.213 -1.807; H -1.603 -1.186 -1.847; H -0.443 -0.118 -2.659; H -1.871 0.569 -1.866; C 1.619 3.941 0.302; C 1.201 2.590 0.847; C 2.302 1.970 1.692; O 0.861 1.772 -0.246; H 1.858 4.636 1.111; H 0.817 4.369 -0.301; H 2.500 3.829 -0.333; H 0.320 2.742 1.494; H 2.584 2.626 2.519; H 1.983 1.016 2.122; H 3.185 1.785 1.076"}}, {"species": "SnMe3(OH)", "name": "hydroxotrimethyltin", "formula": "C3H10OSn", "spin": "singlet", "starts_relaxed": {"by the learned potential": 24, "by DFT, until clearly higher": 2}, "in_PBE0-D3(BJ)": {"bonds_to_the_centre": [{"ligand": "Me", "count": 3, "distances_Å": {"Sn–C": 2.142}, "bond_order": 0.85, "relaxed_force_constant_N_per_m": 213, "ligand's_intrinsic_charge_e": -0.3}, {"ligand": "OH", "count": 1, "distances_Å": {"Sn–O": 1.987}, "bond_order": 0.72, "relaxed_force_constant_N_per_m": 298, "ligand's_intrinsic_charge_e": -0.52}], "angles_degrees": {"C–Sn–C": [112, 114], "C–Sn–O": [102, 107, 108]}, "centre's_charge_e": {"intrinsic": 1.39, "Bader": 1.81}, "dipole_moment_D": 2.14, "highest_filled_level_eV": -7.49, "orbital_gap_eV": 6.99, "zero_point_energy_kJ_per_mol": 316.7, "entropy_at_298_K_J_per_mol_K": 418, "strongest_harmonic_infrared_bands_[cm⁻¹,km/mol]": [[102, 65], [595, 95], [782, 132], [829, 84], [3923, 39]], "atoms_Å": "Sn 0.000 0.000 0.000; C 0.717 -0.331 1.992; H 0.211 -1.185 2.442; H 1.789 -0.528 1.978; H 0.528 0.553 2.600; C 0.579 -1.572 -1.336; H 0.101 -2.511 -1.054; H 1.660 -1.709 -1.306; H 0.283 -1.315 -2.352; C -2.074 0.482 -0.095; H -2.684 -0.359 0.235; H -2.342 0.734 -1.120; H -2.278 1.341 0.543; O 0.830 1.681 -0.659; H 1.787 1.656 -0.694"}}, {"species": "propene", "name": "propene", "formula": "C3H6", "smiles": "C=CC", "spin": "singlet"}], "run_times": ["search over shapes, conformers and spins, with the learned potential OrbMol-v2, 3 runs (9 to 24 atoms): 18 to 259 s each on 4 vCPUs (AMD EPYC).", "PBE0-D3(BJ) relaxations and vibrations, in the DFT code, 2 runs (15 to 24 atoms): 112 to 443 s each on 8 vCPUs (AMD EPYC).", "single points in four functionals, with PBE0's charges and bond orders, in the DFT code, 3 runs (15 to 24 atoms): 111 to 190 s each on 8 vCPUs (AMD EPYC).", "PBE0-D3(BJ) relaxations and vibrations, in the DFT code (9 atoms): 12 s on 4 vCPUs (AMD EPYC).", "single points in four functionals, with PBE0's charges and bond orders, in the DFT code (9 atoms): 27 s on 4 vCPUs (AMD EPYC).", "PBE0 single points without and with spin–orbit coupling, in the DFT code, 2 runs (24 atoms): 17 to 25 s each on 8 vCPUs (AMD EPYC).", "CCSD(T) in a triple-zeta basis, and MP2 in a quadruple-zeta one, in the DFT code, 2 runs (24 atoms): 515 to 605 s each on 32 vCPUs (AMD EPYC, Intel Xeon).", "PBE0 single points without and with spin–orbit coupling, in the DFT code, 2 runs (9 to 15 atoms): 4 to 13 s each on 4 vCPUs (AMD EPYC).", "CCSD(T) in a triple-zeta basis, and MP2 in a quadruple-zeta one, in the DFT code (15 atoms): 66 s on 16 vCPUs (AMD EPYC).", "CCSD(T) in a triple-zeta basis, and MP2 in a quadruple-zeta one, in the DFT code (9 atoms): 7 s on 8 vCPUs (AMD EPYC).", "search for the saddle point, with the learned potential OrbMol-v2 (24 atoms): 476 s on 4 vCPUs (AMD EPYC).", "PBE0-D3(BJ) saddle search and vibrations, in the DFT code (24 atoms): 250 s on 8 vCPUs (AMD EPYC)."]}